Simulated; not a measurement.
{"formula": "Sr2MoO5", "space_group": "C2/m", "property": "relaxed structure and formation energy", "method": {"name": "r²SCAN", "program": "dft", "known_error": "On oxides and halides in our tests, it missed measured formation enthalpies by 0.07 eV per atom and volumes by 1% on average. Its competing phases and elements may have used one too. Put on one zero, their energies agreed within 0.13 meV per atom in nine of ten, but about one magnetic run in fifty ended in another state."}, "notes": ["The hull is built from a list of measured and predicted phases of these elements, in the same method. Most of those were relaxed by a learned potential and then loosely by DFT, which in a few left the potential's cell as it was.", "In our tests the cohesive energies of 22 transition metals missed by 0.4 eV per atom on average, and a compound carries its elements' errors in proportion.", "A label such as Sr1 counts that element's sites, in the structure's order.", "The formation energy is relative to fcc Sr (ferromagnetic in r²SCAN, unlike the real metal; the moments lower that metal by about 8 meV per Sr atom), bcc Mo and O₂ molecules.", "Our list of phases has no other structure of this formula, so none was compared.", "The gap in r²SCAN is typically 20 to 30% too narrow, by our tests."], "caution": "Some of these results are doubtful; see the notes after them.", "values": {"formation_energy_eV_per_atom": -2.742, "energy_above_hull_meV_per_atom": 93, "cohesive_energy_eV_per_atom": 5.67, "band_gap_eV": 2.65, "gap_is_direct": true, "least_direct_gap_eV": 2.65, "density_g_per_cm3": 4.24, "volume_Å3_per_atom": 17.18, "magnetic_order": "none", "dimensions_of_bonding": 3, "is_polar": false, "nearest_neighbours_Å": {"Mo–O": 1.76, "Sr–O": 2.31}, "neighbours": {"Sr1": "5 O (2 at 2.31, 1 at 2.49 and 2 at 2.62 Å) [2 more O at 3.40 Å]", "Sr2": "7 O (2 at 2.35 and 5 at 2.66 to 2.94 Å, the nearest two 82° apart)", "Mo": "4 O (2 at 1.76 and 2 at 1.79 Å) [MoO₄ tetrahedron, angles 105 to 114°]", "O1": "4 Sr (2 at 2.31 and 2 at 2.35 Å)", "O2 and O3": "1 Mo at 1.76 Å and 1 Sr at 2.49 to 2.66 Å", "O4": "1 Mo at 1.79 Å and 3 Sr (1 at 2.62, 1 at 2.72 and 1 at 2.94 Å)"}, "shortest_distances_of_other_pairs_Å": {"Sr–Sr": 3.53, "Sr–Mo": 3.66}, "lowest_mixture_of_other_formulas": [{"formula": "Sr3MoO6", "space_group": "P1", "share_of_atoms": 0.625, "formation_energy_eV_per_atom": -2.873, "structure_is_by_analogy": true}, {"formula": "SrMoO4", "space_group": "I4_1/a", "share_of_atoms": 0.375, "formation_energy_eV_per_atom": -2.772, "structure_is_from": "the Materials Project"}], "energy_above_that_mixture_meV_per_atom": 93}, "structure": {"cell": {"a": 12.804, "b": 6.068, "c": 7.464, "beta": 108.53}, "sites": [["Sr", "4i", 0.015, 0, 0.7727], ["Sr", "4i", 0.3548, 0, 0.9029], ["Mo", "4i", 0.3154, 0, 0.3677], ["O", "4g", 0, 0.2458, 0], ["O", "4i", 0.1859, 0, 0.4019], ["O", "4i", 0.4146, 0, 0.5932], ["O", "8j", 0.1757, 0.2664, 0.7727]], "relaxed_in": "r²SCAN", "before_relaxation": {"source": "a calculated one from the Open Quantum Materials Database", "space_group": "C2/m", "cell": {"a": 13.287, "b": 5.887, "c": 7.332, "beta": 113.04}, "sites": [["Sr", "4i", 0.0049, 0, 0.7607], ["Sr", "4i", 0.3537, 0, 0.8932], ["Mo", "4i", 0.3256, 0, 0.3679], ["O", "4g", 0, 0.2457, 0], ["O", "4i", 0.1997, 0, 0.4008], ["O", "4i", 0.4314, 0, 0.6098], ["O", "8j", 0.1692, 0.2554, 0.7758]]}}, "notes_on_the_results": {"notes": ["DFT reaches this structure both by itself and after a learned potential has taken the relaxation's first steps. No distortion of lower symmetry was looked for, except any that an order of spins or orbitals brings, so the crystal may be unstable against one.", "In a separate calculation of its elastic constants at 0 K, a strain lowered the structure's energy, so it came out mechanically unstable. These values are for it undistorted.", "Through its 5 O, Sr1 shares edges with 4 Sr, and corners with 2 Sr (Sr–O–Sr 116°) and 3 Mo. Through its 7 O, Sr2 shares edges with 6 Sr and 1 Mo, and corners with 2 Sr and 3 Mo. Through its 4 O, Mo shares an edge with 1 Sr, and corners with 6 Sr.", "No moments survive from a start with parallel spins.", "The band gap is direct, at the zone-boundary point k = (1, 0, −0.5). Here k is in the reciprocal axes of the conventional cell."]}, "run_times": {"relaxation_and_ground_state": ["The learned potential PET-MAD, first guess at the structure, which DFT may not use (16 atoms): 18 s on 4 vCPUs (Intel Xeon).", "r²SCAN single point, 2 runs (16 atoms, spin-polarised): 19 s (36 k-points) and 20 s (48 k-points) on 4 vCPUs (AMD EPYC).", "r²SCAN single point (16 atoms, 135 k-points): 12 s on 16 vCPUs (AMD EPYC).", "r²SCAN relaxation (16 atoms, 36 k-points, 8 steps): 14 s on 16 vCPUs (AMD EPYC).", "r²SCAN relaxation (16 atoms, 30 k-points, 10 steps): 25 s on 4 vCPUs (AMD EPYC).", "r²SCAN single point with band energies (16 atoms, 36 k-points, bands at 107 k-points): 10 s on 16 vCPUs (AMD EPYC).", "r²SCAN single point with band energies, 2 runs (16 atoms, 36 k-points): 12 s (bands at 11 k-points) and 15 s (bands at 18 k-points) on 4 vCPUs (AMD EPYC).", "Together these used 17 vCPU-minutes."]}}